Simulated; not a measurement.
{"formula": "Pt2Zn", "space_group": "Pnma", "property": "plasma frequency and Fermi velocity", "method": {"name": "r²SCAN", "program": "The DFT code and BoltzTraP2 26.3.1", "known_error": "In our tests on 28 metals, its plasma frequencies missed the measured ones by 13% in the median and were mostly too high, most of all in the magnets Fe and FeSn, at 1.7 and 2.6 times the measured."}, "notes": ["BoltzTraP2 interpolated the bands from 1350 irreducible k-points. The sums over the Fermi surface are at 300 K, without spin–orbit coupling. The plasma frequency is Drude's, unscreened. All electrons are taken to have one mean free path λ, which isn't calculated. Correlations that make electrons heavier are left out."], "structure": {"cell": {"a": 5.484, "b": 3.952, "c": 8.093}, "sites": [["Pt", "4c", 0.095, 0.25, 0.2354], ["Pt", "4c", 0.1374, 0.25, 0.578], ["Zn", "4c", 0.1445, 0.25, 0.9084]], "relaxed_in": "r²SCAN", "starting_structure": "a calculated one from the Alexandria database"}, "values": {"plasma_frequency_eV": 3.84, "rms_fermi_velocity_1e5_m_per_s": 4.14, "resistivity_times_mean_free_path_1e-16_ohm_m2": 15.9, "lowest_plasma_frequency_eV": 3.37, "highest_plasma_frequency_eV": 4.08, "resistivity_times_mean_free_path_along_best_axis_1e-16_ohm_m2": 13.7, "resistivity_times_mean_free_path_along_worst_axis_1e-16_ohm_m2": 17.6}, "ground_state": {"method": "r²SCAN", "program": "dft", "energy_above_hull_meV_per_atom": 5, "magnetic_order": "none"}, "notes_on_the_results": {"notes": ["The plasma frequency is 4.08 eV along c, 4.04 along a and 3.37 along b, with a root mean square of 3.84. On their own k-mesh, these sums have 0.48 states per eV and atom at the Fermi level.", "The resistivity times λ is 13.7 × 10⁻¹⁶ Ω m² along a, 17.1 along b and 17.6 along c, with a harmonic mean of 15.9."]}, "run_times": {"this_property": ["r²SCAN single point with band energies, 8 runs (12 atoms, 240 k-points): from 6 s (bands at 84 k-points) to 31 s (bands at 320 k-points) on 16 vCPUs, summing to 2.1 min.", "BoltzTraP2, band interpolation and Boltzmann transport, 4 runs (12 atoms, 8 bands): from 6 s (84 irreducible k-points) to 24 s (1,350 irreducible k-points) on 4 vCPUs (AMD EPYC), summing to 48 s.", "Together these used 37 vCPU-minutes."]}}